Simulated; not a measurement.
{"formula": "Zn2GeSiN4", "space_group": "I-4", "property": "phonon spectrum", "method": {"name": "harmonic phonons by finite displacements in r²SCAN", "program": "The DFT code for the forces and phonopy 4.13 for the interpolation, with our own scripts for the force constants and sums", "known_error": "In our tests of r²SCAN on insulators without moments, the highest optical frequency at Γ, without any longitudinal shift, was typically 1.3% from the measured one (91 crystals) and the entropy at 298 K 1.2% (62), with nine in ten within about 6 and 4%, but one soft polar mode was 30% too low."}, "notes": ["The force constants are from frozen waves at 10 distinct wavevectors, on a superlattice that is at least 12 Å across.", "The LO–TO splitting is from Born charges and ε∞ found by perturbation theory with r²SCAN.", "The optical frequencies at Γ are without the shift of the longitudinal modes.", "The sums over the modes are given whether or not the crystal survives to each temperature, and leave out anharmonicity and thermal expansion.", "An instability between the calculated wavevectors could be missed, as could a weak one to a uniform strain.", "The Debye temperature is that of a Debye spectrum with the same mean frequency, and can lie far from the usual one, which rests on the sound waves.", "The dispersion's lines are in the reciprocal axes of the conventional cell, and run from Γ up to the wave that doubles the primitive cell. A point with * is interpolated, which is least sure for the lowest branches, and can make a real mode imaginary. At ζ = 0 the longitudinal modes have their shift for that direction.", "Wavevectors q are in the reciprocal axes of the conventional cell.", "The remaining notes are on the crystal's structure and ground state.", "The gap in r²SCAN is typically 20 to 30% too narrow, by our tests."], "structure": {"cell": {"a": 4.496, "c": 8.515}, "sites": [["Zn", "2a", 0, 0, 0], ["Zn", "2c", 0, 0.5, 0.25], ["Ge", "2b", 0, 0, 0.5], ["Si", "2d", 0, 0.5, 0.75], ["N", "8g", 0.2059, 0.2607, 0.6299]], "relaxed_in": "r²SCAN", "starting_structure": "a calculated one from the Open Quantum Materials Database"}, "values": {"has_imaginary_modes": false, "highest_frequency_cm-1": 936, "optical_frequencies_at_gamma_cm-1": [178, 178, 181, 203, 250, 250, 387, 387, 442, 495, 495, 560, 582, 635, 647, 647, 689, 819, 819, 833, 835], "highest_longitudinal_frequency_at_gamma_cm-1": 936, "frequencies_at_zone_boundary_cm-1": {"q = (1/2, 1/2, 0)": [131, 137, 140, 152, 153, 171, 224, 238, 282, 375, 415, 422, 495, 503, 521, 564, 602, 663, 672, 723, 814, 833, 856, 863], "q = (1/2, 0, 1/2)": [132, 139, 162, 170, 176, 197, 230, 234, 262, 373, 391, 416, 483, 508, 544, 578, 618, 666, 678, 726, 820, 833, 856, 883], "q = (0, 0, 1)": [148, 148, 155, 155, 164, 168, 234, 234, 257, 385, 405, 405, 486, 486, 566, 588, 660, 660, 666, 688, 820, 820, 864, 915]}, "dispersion_cm-1": {"(ζ, 0, 0)": {"ζ = 0": [0, 0, 0, 178, 178, 181, 203, 250, 255, 387, 409, 442, 495, 506, 560, 582, 635, 647, 689, 715, 819, 833, 835, 911], "ζ = 1/4*": [84, 93, 131, 165, 174, 190, 208, 244, 248, 384, 399, 438, 493, 501, 562, 573, 627, 653, 686, 723, 821, 834, 840, 901], "ζ = 1/2": [132, 144, 151, 168, 194, 209, 217, 230, 252, 373, 392, 420, 482, 514, 541, 576, 620, 661, 679, 729, 822, 834, 854, 885], "ζ = 3/4*": [137, 145, 161, 168, 173, 185, 226, 229, 273, 379, 399, 407, 481, 502, 549, 584, 629, 665, 672, 715, 819, 830, 858, 899], "ζ = 1": [148, 148, 155, 155, 164, 168, 234, 234, 257, 385, 405, 405, 486, 486, 566, 588, 660, 660, 666, 688, 820, 820, 864, 915]}, "(ζ, ζ, 0)": {"ζ = 0": [0, 0, 0, 178, 178, 181, 203, 250, 255, 387, 409, 442, 495, 506, 560, 582, 635, 647, 689, 715, 819, 833, 835, 911], "ζ = 1/8*": [49, 69, 105, 169, 176, 188, 204, 243, 254, 389, 400, 439, 493, 504, 565, 577, 629, 649, 690, 718, 821, 831, 837, 907], "ζ = 1/4": [93, 124, 153, 163, 187, 190, 209, 221, 260, 382, 399, 432, 484, 507, 560, 572, 615, 653, 687, 721, 821, 829, 840, 896], "ζ = 3/8*": [127, 138, 143, 158, 167, 179, 214, 245, 267, 374, 410, 424, 484, 512, 534, 571, 603, 659, 678, 723, 816, 832, 847, 878], "ζ = 1/2": [131, 137, 140, 152, 153, 171, 224, 238, 282, 375, 415, 422, 495, 503, 521, 564, 602, 663, 672, 723, 814, 833, 856, 863]}, "(0, 0, ζ)": {"ζ = 0": [0, 0, 0, 178, 178, 181, 207, 250, 250, 387, 387, 474, 495, 495, 582, 626, 635, 647, 647, 689, 819, 819, 835, 936], "ζ = 1/4*": [52, 52, 69, 176, 176, 179, 207, 248, 248, 389, 389, 464, 494, 494, 580, 614, 646, 649, 649, 689, 819, 819, 839, 934], "ζ = 1/2": [98, 98, 128, 170, 170, 175, 213, 243, 243, 395, 395, 438, 491, 491, 576, 600, 653, 653, 656, 689, 819, 819, 848, 927], "ζ = 3/4*": [131, 131, 159, 162, 162, 170, 237, 237, 237, 402, 402, 404, 488, 488, 569, 591, 658, 658, 664, 688, 819, 819, 859, 919], "ζ = 1": [148, 148, 155, 155, 164, 168, 234, 234, 257, 385, 405, 405, 486, 486, 566, 588, 660, 660, 666, 688, 820, 820, 864, 915]}}, "density_of_states": {"bin_width_cm-1": 50, "percent_of_modes": [0, 1, 8, 15, 9, 3, 0, 7, 5, 5, 6, 6, 4, 9, 4, 0, 10, 5, 1]}, "mean_frequency_cm-1": 459, "mean_frequency_by_element_cm-1": {"Zn": 190, "Ge": 285, "Si": 524, "N": 621}, "debye_temperature_of_the_mean_frequency_K": 881, "widest_gap_cm-1": 83, "branch_groups": [{"branches": 9, "range_cm-1": [0, 291], "kinetic_energy_percent": {"Zn": 62, "Ge": 25}}, {"branches": 11, "range_cm-1": [371, 731], "kinetic_energy_percent": {"N": 73, "Si": 17}}, {"branches": 4, "range_cm-1": [814, 936], "kinetic_energy_percent": {"N": 81, "Si": 18}}], "zero_point_energy_meV_per_atom": 85.4, "vibrational_free_energy_meV_per_atom": {"50 K": 85, "100 K": 84, "200 K": 78, "298 K": 65, "600 K": -5, "1000 K": -150}, "vibrational_entropy_J_per_K_mol_atoms": {"50 K": 0.6, "100 K": 3.1, "200 K": 9.3, "298 K": 15.1, "600 K": 28.8, "1000 K": 40.6}, "isochoric_heat_capacity_J_per_K_mol_atoms": {"50 K": 1.8, "100 K": 6.0, "200 K": 12.3, "298 K": 16.6, "600 K": 22.1, "1000 K": 23.8}, "isochoric_specific_heat_at_298_K_J_per_g_K": 0.462, "mean_on_site_force_constant_N_per_m": {"Zn": 167, "Ge": 457, "Si": 537, "N": 347}, "rms_displacement_along_one_axis_at_298_K_Å": {"Zn": 0.068, "Ge": 0.053, "Si": 0.053, "N": 0.061}, "rms_displacement_along_one_axis_at_0_K_Å": {"Zn": 0.039, "Ge": 0.032, "Si": 0.038, "N": 0.048}, "rms_displacement_by_axis_at_298_K_Å": {"Zn": {"c": 0.072, "perpendicular to c": 0.066}, "Ge": {"c": 0.053, "perpendicular to c": 0.053}, "Si": {"c": 0.053, "perpendicular to c": 0.053}, "N": {"c": 0.063, "perpendicular to c": 0.061}}}, "ground_state": {"method": "r²SCAN", "program": "dft", "energy_above_hull_meV_per_atom": 9, "magnetic_order": "none"}, "notes_on_the_results": {"notes": ["The zone's boundary is listed only where a wave doubles the cell. The softest mode there has 81% of its kinetic energy on Zn and 10% on Ge. Zn moves furthest."]}, "run_times": {"this_property": ["r²SCAN single point, 15 runs (8 atoms, 256 k-points): 9 to 17 s each on 4 vCPUs (AMD EPYC), summing to 3.7 min.", "r²SCAN single point, 117 runs: from 7 s (16 atoms, 128 k-points) to 28 s (32 atoms, 64 k-points) on 16 vCPUs (AMD EPYC), summing to 29 min.", "r²SCAN DFPT permittivity and Born charges with their ground state (8 atoms, 5×5×5 k-mesh, further k-points of its own for the field's response): 27 s on 4 vCPUs (AMD EPYC).", "phonopy, phonon spectrum and thermal properties from given force constants (8 atoms): 5 s on 4 vCPUs (AMD EPYC).", "phonopy, phonon density of states from given force constants (8 atoms): 3 s on 4 vCPUs (AMD EPYC).", "phonopy, phonon dispersion from given force constants (8 atoms): 2 s on 4 vCPUs (AMD EPYC).", "Together these used 8.0 vCPU-hours."]}}